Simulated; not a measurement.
{"formula": "IrPtSn2", "space_group": "Pmma", "property": "Bader charges", "method": {"name": "r²SCAN, with Bader's analysis of the density", "program": "our DFT code", "known_error": "In our tests on over 100 crystals, our DFT code's and VASP's mean charges of an element differed by 0.01 e in the median, and by about 0.3 e at most, in perchlorates, where our DFT code's match a calculation with all the electrons."}, "notes": ["A Bader charge is not an oxidation state: in a salt it's usually smaller, and in an alloy it also counts how the atoms share the space.", "Our own script averages the atoms' charges, and gives any maximum of the density on a bond between two like atoms of a non-metal or metalloid to those atoms.", "Electrons between the atoms, as in an electride, count as an atom's unless the density has a maximum there.", "The values leave out spin–orbit coupling."], "structure": {"cell": {"a": 5.554, "b": 4.063, "c": 7.045}, "sites": [["Ir", "2a", 0, 0, 0], ["Pt", "2d", 0, 0.5, 0.5], ["Sn", "2e", 0.25, 0, 0.3259], ["Sn", "2f", 0.25, 0.5, 0.8413]], "relaxed_in": "r²SCAN", "starting_structure": "a guess, made by putting other elements into a known structure and scaling its cell"}, "values": {"mean_charges_e": {"Ir": -0.95, "Pt": -0.89, "Sn": 0.92}, "mean_basin_volumes_Å3": {"Pt": 22.2, "Ir": 21.7, "Sn": 17.8}}, "ground_state": {"method": "r²SCAN", "program": "our DFT code", "energy_above_hull_meV_per_atom": 7, "magnetic_order": "none"}, "notes_on_the_results": {"notes": ["The remaining notes are on the crystal's structure and ground state.", "The crystal's relaxation began in space group Pmc2_1 with 8 atoms in the primitive cell, and ended within 0.03 Å of the higher symmetry of space group Pmma.", "The crystal lies 7 meV per atom above another structure of this formula, one from OQMD in space group P-3m1."]}, "run_times": {"this_property": ["Our DFT code, r²SCAN single point with Bader charges (8 atoms, 540 k-points): 54 s on 4 vCPUs (Intel Xeon)."]}}